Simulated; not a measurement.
{"formula": "C17H13N3O", "space_group": "P-1", "property": "refractive index and optical absorption", "method": {"name": "r²SCAN+rVV10 by independent particles, moved to HSE06's gap, without excitons, local fields, phonons or spin–orbit coupling", "program": "dft", "known_error": "In our tests on three crystals of molecules or rare-gas atoms the refractive index was 6 to 9% too high, partly because their relaxed cells are denser than the measured ones."}, "notes": ["Local fields, which are strong in a molecule or a molecular ion, would lower the index most along its bonds, and can halve the birefringence, though they hardly changed a carbonate's.", "The onsets rest on HSE06's gap, which is too narrow in such crystals, and leave out excitons, which lower a real edge and so take back much of that error, or reverse it. In our two tests, that gap lay 0.3 and 0.4 eV above the measured edge of absorption.", "Coordinates of k are in the reciprocal axes of the conventional cell.", "The remaining notes are on the crystal's structure and ground state.", "In a crystal of molecules, the gap in r²SCAN+rVV10 was typically 35 to 45% narrower than by G₀W₀ in our tests."], "caution": "Some of these results are doubtful; see the notes after them.", "values": {"refractive_index_at_long_wavelengths": 1.82, "electronic_permittivity": 3.32, "refractive_index_at_589_nm": 1.89, "refractive_index_at_589_nm_by_polarisation": {"at 26° from a": 1.75, "at 36° from c": 1.81, "at 54° from c": 2.08}, "birefringence_at_long_wavelengths": 0.286, "birefringence_at_589_nm": 0.332, "abbe_number": 17, "onset_of_direct_absorption_at_1_per_μm_eV": 3.22, "onset_above_band_gap_eV": 0.07, "onset_of_direct_absorption_at_10_per_μm_eV": 3.98, "direct_absorption_at_589_nm_per_μm": 0, "efficiency_of_an_ideal_solar_cell_0.5_μm_thick_by_direct_absorption_percent": 1.7}, "structure": {"cell": {"a": 8.016, "b": 9.11, "c": 9.36, "alpha": 75.16, "beta": 85.33, "gamma": 86.17}, "sites": [["C", "2i", -0.0049, 0.2041, 0.2097], ["C", "2i", 0.04, 0.4627, 0.3077], ["C", "2i", 0.0654, 0.5288, 0.8042], ["C", "2i", 0.0875, 0.6578, 0.8535], ["C", "2i", 0.1009, 0.1943, 0.3222], ["C", "2i", 0.1242, 0.3243, 0.3705], ["C", "2i", 0.2367, 0.3201, 0.4828], ["C", "2i", 0.2695, 0.135, 0.7397], ["C", "2i", 0.2699, 0.8991, 0.0277], ["C", "2i", 0.2743, 0.7806, 0.1547], ["C", "2i", 0.3418, 0.2268, 0.5957], ["C", "2i", 0.3665, 0.7875, 0.547], ["C", "2i", 0.392, 0.9015, 0.9116], ["C", "2i", 0.3984, 0.6645, 0.1688], ["C", "2i", 0.4805, 0.3317, 0.9471], ["C", "2i", 0.4826, 0.2144, 0.0754], ["C", "2i", 0.4935, 0.8454, 0.4259], ["H", "2i", 0.0233, 0.8957, 0.8291], ["H", "2i", 0.0575, 0.5622, 0.347], ["H", "2i", 0.1287, 0.4208, 0.8524], ["H", "2i", 0.1691, 0.6512, 0.9421], ["H", "2i", 0.1699, 0.0888, 0.3694], ["H", "2i", 0.1737, 0.9891, 0.0184], ["H", "2i", 0.1784, 0.7816, 0.243], ["H", "2i", 0.2587, 0.8673, 0.5436], ["H", "2i", 0.3248, 0.6782, 0.5384], ["H", "2i", 0.3837, 0.4218, 0.9386], ["H", "2i", 0.3867, 0.2105, 0.1641], ["H", "2i", 0.4027, 0.5734, 0.2693], ["H", "2i", 0.4189, 0.7667, 0.6551], ["O", "2i", 0.1332, 0.1551, 0.8025], ["N", "2i", 0.3044, 0.4002, 0.5506], ["N", "2i", 0.3907, 0.0205, 0.7822], ["N", "2i", 0.4685, 0.9654, 0.3199]], "relaxed_in": "r²SCAN+rVV10", "starting_structure": "a measured one from the Crystallography Open Database"}, "ground_state": {"method": "r²SCAN+rVV10", "program": "dft", "energy_above_hull_meV_per_atom": 275, "magnetic_order": "none"}, "notes_on_the_results": {"notes": ["Every transition is moved up by 0.80 eV, which makes the least direct gap 3.19 eV, as in HSE06. The band gap in HSE06 is 3.15 eV, and without phonons nothing is absorbed between the two.", "The transition across r²SCAN+rVV10's least direct gap, at a point near k = (0.04, −0.24, 0.36), is weak: its Kane energy 2|p|²/m is 0.01 eV, as a mean over polarisations. The first transition at that point whose mean Kane energy is 1 eV or more lies 1.48 eV higher.", "Some polarisation reaches 1 per μm at 3.19 eV, but from 3.64 to 3.90 eV none does, and only at 3.95 eV do they all. The first polarisation lies at 36° from c and the last at 41° from a, 69° apart. In between, the strongest absorption falls back to 0.00 per μm, at 3.78 eV.", "Up to 10 eV, the mean ε₂, smoothed by 0.1 eV, has 6 peaks, of which the lowest in energy and the most prominent are 0.22 at 3.5 eV, 1.3 at 4.1 eV, 5.0 at 4.9 eV and 3.3 at 6.3 eV.", "Sunlight (AM1.5G) offers 1.2 mA/cm² above the band gap of 3.15 eV, of which a film 500 nm thick on a mirror, with no reflection at its front, absorbs 0.7. With only the radiative loss of a perfect absorber with that gap, a film's efficiency would be 1.7%.", "A weaker band lies below the main absorption, and the onset at 1 per μm may be either's.", "The remaining notes are on the crystal's structure and ground state.", "Its volume ends 6% smaller than in the measured structure from which it began. The calculation leaves out thermal and zero-point expansion."]}, "run_times": {"this_property": ["HSE06 single point with band energies (68 atoms, 18 k-points, bands at 7 k-points): 46 s on 32 vCPUs (Intel Xeon).", "r²SCAN+rVV10 single point with independent-particle optics (68 atoms, 36 k-points, 263 bands, k·p interpolation between the k-points): 64 s on 16 vCPUs (Intel Xeon).", "r²SCAN+rVV10 single point with independent-particle optics (68 atoms, 36 k-points, 1 k-point for the optics, 88 empty bands): 43 s on 16 vCPUs (Intel Xeon).", "Together these used 53 vCPU-minutes."]}}